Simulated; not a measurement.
{"formula": "RbInThBr6", "space_group": "P-31c", "property": "orbital make-up of the electronic states", "method": {"name": "r²SCAN+rVV10, with Löwdin's projections of the states", "program": "our DFT code", "known_error": "In our tests on 61 crystals, our DFT code and VASP agreed within 0.05 eV on a centre and 1 point on a share nine times in ten, but another choice of orbitals often changes a share by 10 to 60% of itself, and typically moves a centre by 0.1 eV, or by 0.3 for an early metal's d and 0.7 for a metal's p."}, "notes": ["Our DFT code projects the states on free atoms' orbitals, made orthogonal by Löwdin's method, and our own script averages over energy, so counts and shares are approximate.", "A shell's centre is the mean energy of the middle 80% of its filled states, over all its element's atoms, and its marks are the means around their 10% and 90% points. Its count includes its share of the bonds, so a formally empty shell has one too.", "Energies are from the valence-band top, and states are counted down to −12 eV, or −17 for Rb 4p, In 5s, In 5p, Th 6d and Br 4p. A shell may have gaps between its marks, so its centre is a mean and needn't be a level. Weight in a distant band can pull a mark far out, and the centre too.", "The shares of the highest filled and the lowest empty state are means over any states that are degenerate with them. Those within 0.3 eV can differ, since a flatter band nearby can outweigh that state.", "In reality the 5f states of Th are much changed by spin–orbit coupling and by correlation, which are left out, so their figures are only a rough guide.", "The rest of the states lies in shells that aren't named, such as most elements' outer s, or in no orbital, as between the atoms. Most metals' empty p shells aren't projected on, so their neighbours' counts and shares take in part of that weight.", "The d shell of Th is wide enough to take in part of the neighbours' states, so its weight in the filled states can be too high.", "The f shell of Th is empty in the free atom, so its count is mixed in from other states, and its weight in the filled states depends much on the projection.", "r²SCAN puts the empty f levels of Th too low, so their share of the lowest empty states can be too high.", "These states are calculated without spin–orbit coupling, which would split Br 4p, In 5p, Rb 4p, Th 5f and Th 6d.", "The remaining notes are on the crystal's structure and ground state.", "The gap of a halide in r²SCAN+rVV10 is typically 25 to 35% too narrow, by our tests.", "With spin–orbit coupling a gap in r²SCAN+rVV10 is usually too narrow, so it needn't be nearer the real one than the gap without."], "structure": {"cell": {"a": 8.111, "c": 12.941}, "sites": [["Rb", "2b", 0, 0, 0], ["In", "2c", "1/3", "2/3", 0.25], ["Th", "2d", "2/3", "1/3", 0.25], ["Br", "12i", 0.0381, 0.3841, 0.6257]], "relaxed_in": "r²SCAN+rVV10", "starting_structure": "a calculated one from the Alexandria database"}, "values": {"filled_shells": {"Rb 4p": {"electrons_per_atom": 6.0, "centre_eV": -9.95, "lower_mark_eV": -10.0, "upper_mark_eV": -9.9}, "In 5s": {"electrons_per_atom": 2.0, "centre_eV": -1.84, "lower_mark_eV": -3.9, "upper_mark_eV": 0.0}, "In 5p": {"electrons_per_atom": 0.8, "centre_eV": null, "lower_mark_eV": null, "upper_mark_eV": -1.8}, "Th 6d": {"electrons_per_atom": 2.1, "centre_eV": null, "lower_mark_eV": null, "upper_mark_eV": -1.7}, "Th 5f": {"electrons_per_atom": 0.6, "centre_eV": -1.74, "lower_mark_eV": -2.2, "upper_mark_eV": -0.8}, "Br 4p": {"electrons_per_atom": 5.4, "centre_eV": -2.05, "lower_mark_eV": -3.1, "upper_mark_eV": -1.3}}, "shares_within_0.3_eV_of_the_valence_band_top_percent": {"In 5s": 49, "Br 4p": 41, "Th 6d": 4, "Th 5f": 3, "the rest": 2}, "shares_within_0.3_eV_of_the_conduction_band_bottom_percent": {"Th 5f": 94, "Br 4p": 2, "In 5p": 2, "the rest": 2}, "shares_of_the_highest_filled_state_percent": {"In 5s": 49, "Br 4p": 42, "Th 6d": 5, "Th 5f": 3, "the rest": 2}, "shares_of_the_lowest_empty_state_percent": {"Th 5f": 93, "In 5p": 4, "the rest": 2}}, "ground_state": {"method": "r²SCAN+rVV10", "program": "our DFT code", "energy_above_hull_meV_per_atom": 58, "magnetic_order": "none"}, "notes_on_the_results": {"notes": ["Part of In 5p lies far down, among the s bands, which pull its lower mark down to −14.1 eV, and can pull its centre too, which comes out at −3.96 eV, so neither is given as a value.", "Part of Th 6d lies far down, among the s bands, which pull its lower mark down to −14.3 eV, and can pull its centre too, which comes out at −3.97 eV, so neither is given as a value.", "The highest energy at which Rb 4p holds most of the states is −9.91 eV, and the next band begins 5.95 eV above that."]}, "run_times": {"this_property": ["Our DFT code, r²SCAN+rVV10 single point with density of states (18 atoms, 48 k-points, 320-point k-mesh for the density of states): 42 s on 16 vCPUs (Intel Xeon)."]}}